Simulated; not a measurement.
{"formula": "SrSn3Te4", "space_group": "Cmmm", "property": "Mössbauer parameters", "of": {"nucleus": "119Sn"}, "method": {"name": "r²SCAN+rVV10", "program": "dft", "known_error": "In our tests its isomer shifts missed 27 measured ones by 0.12 mm/s on average, and its splittings were typically a quarter off, and too large for tin(II)."}, "notes": ["The parameters are for atoms at rest. Velocities are for the γ ray of 23.87 keV. The splitting has the sign of eQVzz, for the excited level's tabulated quadrupole moment Q of −132 mb (Stone, IAEA, INDC(NDS)-0833, 2021). A site's number counts its element's sites in the structure's order.", "The isomer shift is against CaSnO₃ or SnO₂, from the density at the nucleus by a straight line that is fitted to the measured shifts of 27 sites. How well it ranks similar crystals hasn't been tested.", "Spin–orbit coupling is left out, which can move the gradients at and beside Sn and Te. In our tests it moved some heavy elements' by next to nothing, and Bi's in Bi₂Se₃ by over half.", "The remaining notes are on the crystal's structure and ground state.", "The ground state's two gaps alone don't show whether spin–orbit coupling has inverted the bands.", "With spin–orbit coupling a gap in r²SCAN+rVV10 is usually too narrow, unless the bands are inverted, so it needn't be nearer the real one than the gap without."], "caution": "The crystal's structure or ground state is in some doubt; see the notes after the results.", "values": {"sites": {"Sn1": {"isomer_shift_mm_per_s": 3.79, "quadrupole_splitting_mm_per_s": -0.07, "Vzz_1e21_V_per_m2": 0.88, "asymmetry": 0.4, "Vzz_axis": "along a"}, "Sn2": {"isomer_shift_mm_per_s": 3.58, "quadrupole_splitting_mm_per_s": -0.13, "Vzz_1e21_V_per_m2": 1.56, "asymmetry": 0.48, "Vzz_axis": "at 35° to its shortest bond (to Te)"}}, "mean_isomer_shift_mm_per_s": 3.65}, "structure": {"cell": {"a": 9.126, "b": 12.884, "c": 4.541}, "sites": [["Sr", "2a", 0, 0, 0], ["Sn", "2b", 0.5, 0, 0], ["Sn", "4f", 0.25, 0.25, 0.5], ["Te", "4h", 0.2579, 0, 0.5], ["Te", "4i", 0, 0.2541, 0]], "relaxed_in": "r²SCAN+rVV10", "starting_structure": "a calculated one from the Alexandria database"}, "ground_state": {"method": "r²SCAN+rVV10", "program": "dft", "energy_above_hull_meV_per_atom": 42, "magnetic_order": "none"}, "notes_on_the_results": {"notes": ["By Löwdin's projections, Sn1's valence shell holds 1.92 s and 1.82 p electrons, of which the p orbital along the axis of Vzz holds 0.60 electrons, and the two across it 0.61 each on average; Sn2's valence shell holds 1.89 s and 1.89 p electrons, of which the p orbital along the axis of Vzz holds 0.62 electrons, and the two across it 0.64 each on average. These counts move charge from anions to cations, so they compare only between sites with like neighbours, and to about 0.03 electron. In our tests an imbalance of under 0.2 electron followed the gradient poorly. In a few test crystals an s electron was worth about +3.6 mm/s of shift, and a p electron −0.4.", "The remaining notes are on the crystal's structure and ground state.", "In r²SCAN+rVV10, a gap as narrow as this crystal's is often half the real one, or less."]}, "run_times": {"this_property": ["r²SCAN+rVV10 single point with electric field gradients (8 atoms, 128 k-points): 17 s on 4 vCPUs (AMD EPYC).", "r²SCAN+rVV10 single point (8 atoms, 128 k-points): 23 s on 4 vCPUs (AMD EPYC).", "Together these used 2.7 vCPU-minutes."]}}